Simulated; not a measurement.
{"formula": "RbNiBr3", "space_group": "P6_3/mmc", "property": "surface energy and band edges", "of": {"face": "(1 1 -2 0)", "termination": "half a plane of RbNiBr, with Br at 1.76 Å beneath it as cut"}, "method": {"name": "r²SCAN+U+rVV10 (U = 2.4 eV on Ni) on a slab, with HSE06 for the band edges that are marked so", "program": "dft", "known_error": "Magnets with a gap are untested, and on ten faces of other crystals ionisation energies were on average 0.8 eV too low in r²SCAN and 0.4 eV off in HSE06, and up to 1.7 and 1.1 too low. No slab in those tests had a U."}, "notes": ["The slab was started in the crystal's magnetic order, and no other was tried at the face.", "The band edges are the crystal's own, and leave out the face's states in the gap.", "The moments are sizes, for each element's outermost atoms, however deep those lie. Each is within a sphere whose radius is about 0.4 of its atom's shortest bond, so a change in that bond at the face changes the value by that alone.", "The cut leaves half of one plane on each side, and a face that ends in a whole plane can have very different values.", "The cut breaks 15.4 Rb–Br (3.64 to 3.78 Å) and 7.7 Ni–Br (2.56 Å) bonds per nm², for the two new faces together.", "With a U, the d or f electrons at a face may have several states, and no other was sought.", "The slab is bare and stoichiometric. A learned potential (PET-OMat) chose its cut and starting positions, from which r²SCAN+U+rVV10 relaxed it, with its middle held. A reconstruction may have been missed.", "The remaining notes are on the crystal's structure and ground state.", "In our tests on five chlorides and bromides, the gap in r²SCAN with a U was up to 1.5 eV too narrow.", "r²SCAN+U+rVV10 can choose the wrong magnetic order, or give one to a crystal that really has none."], "structure": {"cell": {"a": 7.283, "c": 6.185}, "sites": [["Rb", "2c", "1/3", "2/3", 0.25], ["Ni", "2a", 0, 0, 0], ["Br", "6h", 0.8385, 0.677, 0.25]], "relaxed_in": "r²SCAN+U+rVV10 (U = 2.4 eV on Ni)", "starting_structure": "a measured one from the Crystallography Open Database", "slab": {"atoms": 60, "thickness_A": 21.8, "surface_cell": {"a": 6.18, "b": 12.61, "gamma": 90.0}}}, "values": {"surface_energy_J_per_m2": 0.43, "ionisation_energy_eV": 6.03, "electron_affinity_eV": 3.33, "ionisation_energy_hse06_eV": 6.46, "electron_affinity_hse06_eV": 2.84, "gap_at_face_eV": 1.87, "empty_surface_states_below_conduction_bottom_eV": 0.83, "tensile_surface_stress_averaged_over_directions_N_per_m": 0.1, "outer_atoms_move_out_from_slab_middle_A": {"Br": 0.66, "Rb": -0.36, "Ni": -0.46}, "moment_within_spheres_of_topmost_atoms_μB": {"Ni": 1.62}, "their_moment_within_spheres_in_the_crystal_μB": {"Ni": 1.62}}, "ground_state": {"method": "r²SCAN+U+rVV10", "program": "dft", "energy_above_hull_meV_per_atom": 0, "magnetic_order": "antiferromagnetic"}, "notes_on_the_results": {"notes": ["Another cut of this face gives 0.26 J/m²."]}, "run_times": {"this_property": ["The learned potential PET-OMat, first guess at the structure, which DFT may not use (20 atoms): 10 s on 4 vCPUs (AMD EPYC).", "The learned potential PET-OMat, screening and relaxations of candidate slabs, 4 runs: from 2.1 min (at most 96 atoms, 1 face) to 5.2 min (at most 96 atoms, 9 faces) on 16 vCPUs (AMD EPYC), summing to 15 min.", "r²SCAN+U+rVV10 relaxation in a fixed cell, 10 runs (spin-polarised, cell with vacuum): from 25 s (20 atoms, 9 k-points, 3 steps) to 5.5 min (100 atoms, 3 k-points, 8 steps) on 16 vCPUs (AMD EPYC), summing to 20 min.", "r²SCAN+U+rVV10 single point, 17 runs (spin-polarised): from 12 s (20 atoms, 24 k-points) to 6.6 min (100 atoms, 8 k-points, cell with vacuum) on 16 vCPUs (AMD EPYC), summing to 26 min.", "r²SCAN+U+rVV10 single point (20 atoms, 4 k-points, spin-polarised, cell with vacuum): 16 s on 4 vCPUs (AMD EPYC).", "r²SCAN+U+rVV10 single point with band energies, 5 runs (spin-polarised, cell with vacuum): from 67 s (40 atoms, 12 k-points, bands at 16 k-points) to 9.3 min (100 atoms, 8 k-points, bands at 11 k-points) on 16 vCPUs (AMD EPYC), summing to 24 min.", "r²SCAN+U+rVV10 single point with band energies (20 atoms, 18 k-points, bands at 1 k-point, spin-polarised): 20 s on 4 vCPUs (AMD EPYC).", "HSE06 single point with band energies (20 atoms, 18 k-points, bands at 4 k-points, spin-polarised): 35 s on 32 vCPUs (AMD EPYC).", "HSE06 single point, 5 runs (spin-polarised, cell with vacuum): from 39 s (20 atoms, 4 k-points) to 4.3 min (60 atoms, 2 k-points) on 16 vCPUs (AMD EPYC), summing to 12 min.", "Together these used 26 vCPU-hours.", "These runs were for 5 cuts of its faces together."]}}